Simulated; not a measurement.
{"formula": "Ba3CrZr2O9", "space_group": "C2/m", "property": "magnetic ground state among collinear orders", "method": {"name": "r²SCAN+U (U = 1 eV on Cr)", "program": "dft", "known_error": "On oxides and halides with a U in our tests, it told rightly whether a magnet has a net moment or is an antiferromagnet in 158 of 184, missed measured ordered moments by 0.3 μB on average, and gave an order to 10 of 11 that really have none. Its competing phases and elements may have used one too. Put on one zero, their energies agreed within 0.13 meV per atom in nine of ten, but about one magnetic run in fifty ended in another state."}, "notes": ["The moments are spins alone, and a site's is that within a sphere whose radius is about 0.4 of its atom's shortest bond.", "With a U, an order of the d orbitals can distort a crystal far more than it really does."], "caution": "Some of these results are doubtful; see the notes after them.", "values": {"magnetic_order": "antiferromagnetic", "kind_of_order_is_decided_in_this_method": true, "net_moment_μB_per_formula_unit": 0.0, "site_moments_μB": {"Cr": [1.71, -1.71]}, "list_of_orders": [{"order": "the ground state's order (spins opposed in none of the Cr–Cr pairs at 5.78 Å, all at 5.81 Å and all at 7.11 Å)", "energy_meV_per_magnetic_atom": -7.4}, {"order": "spins opposed in none of the Cr–Cr pairs at 5.78 Å, all at 5.81 Å and none at 7.11 Å", "energy_meV_per_magnetic_atom": -7.3}, {"order": "spins opposed in all of the Cr–Cr pairs at 5.78 Å, half at 5.81 Å and none at 7.11 Å", "energy_meV_per_magnetic_atom": -3.6}, {"order": "spins opposed in all of the Cr–Cr pairs at 5.78 Å, half at 5.81 Å and all at 7.11 Å", "energy_meV_per_magnetic_atom": -3.4}, {"order": "parallel spins", "energy_meV_per_magnetic_atom": 0}]}, "structure": {"cell": {"a": 10.088, "b": 5.779, "c": 7.115, "beta": 90.6}, "sites": [["Ba", "2a", 0, 0, 0], ["Ba", "4i", 0.3329, 0, 0.6635], ["Cr", "2c", 0, 0, 0.5], ["Zr", "4i", 0.3328, 0, 0.1752], ["O", "2b", 0, 0.5, 0], ["O", "4e", 0.25, 0.25, 0], ["O", "4i", 0.1642, 0, 0.3407], ["O", "8j", 0.0775, 0.2366, 0.6567]], "relaxed_in": "r²SCAN+U (U = 1 eV on Cr)", "starting_structure": "a calculated one from the Alexandria database"}, "ground_state": {"method": "r²SCAN+U", "program": "dft", "energy_above_hull_meV_per_atom": 34}, "notes_on_the_results": {"notes": ["By their coarse meshes of k-points, the list's energies can be several meV off.", "The crystal's relaxation began in space group P-3m1 with 15 atoms in the primitive cell, and didn't keep that symmetry.", "Spins are parallel out to 5.78 Å, and opposed in all of the Cr–Cr pairs at 5.81 Å and in all at 7.11 Å.", "This is the lowest state found from 11 collinear starts. The list's distances and energies, per Cr, are from rougher runs with fewer k-points, on the structure relaxed from parallel spins. With the full k-points, and relaxed only where that promised a gain, this state lies 7.4 meV per Cr below parallel spins. Relaxing this order promised next to no gain, so its structure is the one to which the parallel start relaxed. The list leaves out further states, from −0.6 up.", "The electrons with a U may settle in several states, and this is the lowest that a search found in this cell. The orbitals with a U have less symmetry than the starting structure, and the atoms were free to follow. A run that starts from free atoms' orbitals, with high parallel spins, ends instead in a metal. That lies 8 meV per atom above the lowest state that a search of the orbitals finds, with both on a starting guess that a learned potential had relaxed and DFT hadn't.", "In our tests on oxides of tetravalent or pentavalent Cr, so narrow a gap in r²SCAN with a U was typically a quarter of HSE06's. So it may be several times too narrow, though the only one that we could set against measurement was too wide."]}}